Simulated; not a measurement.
{"material": "amorphous Hf₆₂Si₃₈ oxynitride with 50% N", "nominal_atomic_percent": {"Hf": 23.85, "N": 30.77, "O": 30.77, "Si": 14.62}, "how_its_cells_were_made": "The learned potential PET-MAD-S 1.6 cooled 6 melts of about 102 atoms (starting temperature 4000 to 4500 K) at 89 to 99 K/ps, with its pressure corrected to DFT's, to 45% of their starting temperature, and then to 300 K in a few ps. VASP, in r²SCAN+rVV10 without spin, then relaxed each glass's atoms and volume at 0 K. Springs kept the hot anions from pairing. So fast a quench leaves more disorder than a real glass has, and the composition may really crystallise or unmix.", "cell": "Number 1 of 6. One cell's values scatter about the glass's.", "atoms_in_the_cell": {"Hf": 25, "N": 32, "O": 32, "Si": 15}, "structure": {"method": "A learned potential's quench, last relaxed in r²SCAN+rVV10 by our DFT code.", "cubic_cell_side_angstrom": 10.948, "positions_angstrom": {"Hf": [[1.6, 3.86, 7.25], [8.59, 7.34, 0.36], [0.96, 1.67, 1.79], [7.84, 4.54, 9.74], [8.22, 1.0, 6.2], [3.81, 4.81, 10.55], [9.31, 8.54, 5.2], [5.67, 10.34, 0.82], [2.61, 9.76, 1.6], [5.73, 7.66, 6.05], [8.88, 3.09, 1.59], [5.12, 4.32, 7.41], [9.62, 1.47, 9.15], [0.02, 9.71, 10.53], [2.42, 7.54, 5.28], [0.17, 7.95, 2.35], [10.9, 5.61, 4.35], [0.24, 7.09, 7.59], [0.29, 0.43, 6.61], [2.05, 1.18, 9.2], [8.71, 9.02, 8.3], [3.86, 4.75, 4.09], [7.62, 6.33, 3.85], [0.04, 4.29, 10.19], [4.01, 0.96, 3.54]], "N": [[0.66, 2.74, 9.06], [6.02, 4.91, 3.0], [9.83, 8.74, 0.96], [9.38, 10.17, 6.63], [4.3, 8.77, 1.35], [7.28, 8.01, 4.84], [4.65, 2.8, 3.66], [5.06, 2.13, 7.46], [2.29, 7.34, 7.36], [8.13, 0.12, 4.17], [1.34, 0.37, 0.22], [3.52, 3.68, 6.0], [8.96, 2.99, 10.32], [2.02, 8.63, 3.35], [6.06, 3.67, 9.2], [10.59, 9.78, 3.8], [0.27, 7.35, 5.49], [7.2, 2.17, 2.41], [3.42, 4.95, 8.45], [1.69, 10.01, 5.77], [5.31, 6.11, 0.3], [1.98, 0.35, 3.14], [10.43, 1.39, 4.85], [7.36, 7.02, 1.91], [5.53, 10.84, 2.97], [0.55, 5.91, 2.36], [3.19, 6.92, 10.17], [7.58, 7.63, 9.57], [9.03, 7.37, 7.05], [2.04, 1.82, 7.09], [6.53, 5.73, 6.53], [5.61, 1.02, 10.23]], "O": [[10.85, 3.22, 1.01], [7.5, 4.55, 0.92], [3.88, 0.62, 5.61], [3.31, 2.58, 10.24], [4.09, 8.99, 5.94], [9.14, 10.53, 9.76], [1.87, 3.34, 2.6], [3.18, 10.61, 8.08], [9.53, 5.71, 10.57], [4.95, 7.21, 8.15], [3.3, 5.36, 2.19], [8.67, 4.82, 7.96], [8.3, 2.83, 5.47], [7.5, 10.58, 1.43], [8.9, 5.45, 5.29], [4.33, 6.57, 4.99], [1.38, 8.57, 0.68], [9.72, 3.78, 3.45], [6.6, 9.03, 7.63], [7.51, 1.33, 8.2], [5.01, 3.25, 1.03], [0.4, 0.08, 8.65], [3.92, 0.77, 1.22], [2.01, 5.56, 4.72], [9.95, 1.14, 2.23], [9.81, 1.81, 7.25], [0.07, 3.89, 5.72], [5.29, 8.82, 10.12], [9.53, 7.12, 3.52], [1.82, 4.69, 0.24], [10.62, 8.4, 9.0], [0.52, 5.3, 8.35]], "Si": [[8.24, 5.83, 6.77], [3.32, 6.71, 8.52], [3.23, 10.24, 6.52], [4.51, 1.92, 0.18], [6.12, 8.13, 8.91], [9.82, 3.0, 4.93], [1.34, 10.02, 4.09], [4.43, 7.61, 0.15], [6.4, 5.71, 1.51], [6.07, 1.93, 8.82], [3.67, 2.05, 6.52], [1.77, 4.85, 1.91], [5.86, 3.23, 2.57], [9.75, 0.32, 3.68], [7.12, 0.45, 2.84]]}}, "density": {"method": "The volume that VASP's r²SCAN+rVV10 gave after the learned potential's quench.", "known_error": "It was 4% from the measured density (root mean square) in 45 oxide glasses and dense films.", "g_per_cm3": 7.4}, "thermal_conductivity": {"method": "Calculated by the harmonic theory of Allen and Feldman, in r²SCAN+rVV10 without spin, by our plane-wave PAW DFT code. That relaxed the cell's atoms again at its volume, to 0.003 eV/Å, and found its force constants by perturbation theory, at 500 eV and Γ. They were interpolated to 4×4×4 wavevectors, with the long-ranged forces of the Born charges. A mode's diffusivity sums its couplings to the others by the heat flux, and we gave that sum's delta function a Gaussian's standard deviation of 1.3 meV, which is four spacings of the lower half of the modes. The modes have Bose–Einstein statistics, and the structure is frozen at every temperature. Anharmonicity, the long free paths of sound waves, any electrons' heat and a film's interfaces are left out.", "known_error": "It usually reads low, and it failed its check on films. For about 55 bulk oxide glasses at room temperature, it gave a median 0.8 of the measured value, and 0.65 to 1.1 for eight in ten. About a quarter of those were measured as diffusivities, which we multiplied by our own heat capacities. For 19 oxide and nitride films the median was 0.8 too, but that range was 0.5 to 1.6, and it predicted the changes between one laboratory's films no better than assuming none. In–Zn and In–Ga–Zn oxides read 0.45 to 0.75, and no oxide of Hf or Zr could be checked. Other temperatures are nearly unchecked, and the cold values can be much lower still, as Si₃N₄'s was at 100 K.", "at_300_k_w_per_m_k": 0.649, "along_x_y_and_z_at_300_k_w_per_m_k": [0.671, 0.601, 0.676], "by_temperature_w_per_m_k": {"100 K": 0.303, "150 K": 0.42, "200 K": 0.516, "250 K": 0.591, "300 K": 0.649, "400 K": 0.727, "500 K": 0.773, "600 K": 0.802}}, "dielectric_response": {"method": "Perturbation theory in r²SCAN+rVV10 by our DFT code, on a shifted 2×2×2 mesh, with the ions' part from the harmonic modes at Γ. One soft mode can dominate that part in a cell.", "known_error": "These weren't themselves checked against measurements. In 356 oxide cells both constants were a median 2% above those of a method in VASP, whose static constant erred by about 25% against measured oxides. That one was 1.6 to 1.8 times too high for five of nine films with much La or Zr, and only 0.4 to 0.6 of the four highest measured constants, those of Nb₂O₅, SrTa₂O₆, LaLuO₃ and a bismuth borate.", "electronic_dielectric_constant": 4.75, "static_dielectric_constant": 15.3, "mean_born_charges_e": {"Hf": 4.62, "N": -2.81, "O": -2.38, "Si": 3.37}}, "run_times": ["r²SCAN+rVV10 relaxation, perturbation theory with a field and Allen–Feldman sums in our DFT code (104 atoms): 820 s on 16 vCPUs (AMD EPYC)."]}